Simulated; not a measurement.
{"material": "amorphous SiO₂/largely crystalline HfO₂ with an oxide layer of 75% Ag and 25% Ti", "family": "dipole layers between amorphous silica and largely crystalline hafnia", "design": {"dopant": "Ag", "codopant": "Ti", "share": 25}, "added_cations_1e14_per_cm2": {"Ag": 5.44, "Ti": 1.81}, "method": "Learned potentials made this structure. NEP89 quenched the two films, and PET-MAD relaxed them, and then, with every mass set to 25 u, melted the middle of the stack at 5000 K, held it at 3200 K for 4.5 ps, cooled it to 1400 K in 9 ps and then to 100 K, and relaxed it. r²SCAN at 500 eV (PAW, Γ point, dipole correction) then relaxed it for up to 12 steps, towards 0.12 eV/Å. Atoms tagged 0 stayed where the potentials put them, and those tagged 2 moved as one body. The undoped stacks' and crystalline oxides' values were calculated beforehand in the DFT code, with the same PAW files. A threshold shift is the vacuum step of a blank, which is the same stack with a layer of HfO₂, less this stack's.", "check_against_measurements": "This method missed its check: for six elements, differences between mean shifts were 0.32 V off, where 0.25 was allowed and predicting no change gives 0.44. That supports a large change's direction, and not its size. The other quantities are unchecked. No measured shift was compared for Ag. Measured with Ti alone, in other stacks: about +0.25 V for 1 nm of its oxide (Maeng et al., Applied Physics Letters 96, 082905, 2010).", "limits": "There is no silicon channel, gate metal or fixed charge, and the layer was put at the interface by hand. The potentials have no explicit long-range electrostatics. PET-MAD's energies favour large dipoles more than r²SCAN's do, so it probably exaggerates differences between layers. The slab's free faces can set its gap. The melt's height is fixed by an assumed volume for each oxide, which the added thickness mostly repeats.", "note": "This is one small glass. Its step scatters from glass to glass by 0.6 to 1.2 V, depending on the layer, so only the mean of many is a prediction. A state's shares are as the DFT code divides it among the atoms, and another division would give other shares.", "zero_of_the_shifts": "The blank only adds HfO₂ to HfO₂, which should shift nothing, yet its vacuum step lies 0.26 ± 0.05 V from that of the stack with no layer, for an unknown cause. So the zero of these shifts is unsure by about that much, and those from the blank were mostly more negative than the measured ones.", "threshold_shift_of_all_cells_V": {"mean": -0.882, "standard_error": 0.079, "cells": 122, "mean_from_the_stack_with_no_layer": -0.603}, "r2SCAN": {"vacuum_step_hafnia_less_silica_eV": 0.218, "slab_gap_eV": 2.39, "highest_filled_state_shares": {"O": 0.63, "Si": 0.01, "Hf": 0.02, "Ag": 0.34, "Ti": 0.01}, "lowest_empty_state_shares": {"O": 0.46, "Si": 0.06, "Hf": 0.02, "Ag": 0.45, "Ti": 0.0}, "threshold_shift_V": -1.898, "largest_force_left_eV_per_angstrom": 0.112, "dopants": {"Ag": {"effective_coordination_number": 3.37, "oxygen_bond_angstrom": 2.313, "share_of_its_oxygens_on_Si": 0.74, "share_of_its_oxygens_on_Hf": 0.47}, "Ti": {"effective_coordination_number": 4.55, "oxygen_bond_angstrom": 1.885, "share_of_its_oxygens_on_Si": 0.2, "share_of_its_oxygens_on_Hf": 0.9}}, "Si_O_Si_bridges": 42, "oxygens_on_one_Si": 12, "O_O_bonds": 0}, "structure_from_the_learned_potentials": {"cell_angstrom": [10.5, 10.5, 29.0], "elements": "O O Si O O Si O Si Si O O O Si O O O O O O O O O O Si O O O O O Si Si O Si Si O O O O Si O O O O Si Si O Si Si Si O O Si Si O Si O O O Si O O O Si O Si O O Si O O O Si O O Hf O O O Hf O Hf O O O O O O Hf O O Hf O O O O O Hf O Hf O Hf O Hf O Hf Hf O Hf Hf Hf O Hf O O Hf O O Hf O Hf O Hf O O O O O O O O Hf Hf O Hf O O O O Hf O Hf O O O Ag O Ag O Ag Ti O O Ag O Ag Ti O Ag O", "tags": "101110010000011110111100011001100101111000100010100000101101001000011010121221211211122112111121122211222212222121212122112212211112111222211212111111111111111", "positions_angstrom": [[6.473, 7.917, 11.426], [4.267, 9.809, 8.914], [4.156, 3.463, 13.302], [1.92, 5.88, 14.77], [9.894, 2.853, 12.979], [1.011, 0.326, 6.866], [6.202, 9.382, 6.993], [6.62, 1.585, 13.03], [4.406, 6.244, 7.335], [1.91, 1.123, 5.765], [3.037, 5.492, 7.726], [6.726, 3.792, 5.306], [10.164, 8.204, 6.754], [1.066, 6.463, 10.086], [7.4, 2.187, 11.725], [2.958, 3.244, 14.386], [9.117, 4.117, 10.911], [7.624, 4.59, 7.724], [2.614, 8.456, 10.064], [8.354, 9.22, 11.721], [3.528, 3.466, 11.759], [2.357, 0.529, 10.585], [8.337, 10.475, 7.984], [10.288, 6.881, 9.295], [7.386, 8.302, 9.032], [2.06, 3.928, 9.527], [7.595, 1.755, 14.296], [5.408, 3.419, 7.587], [9.9, 5.67, 8.289], [2.192, 7.223, 10.956], [6.903, 9.115, 12.559], [10.489, 1.35, 7.572], [3.357, 1.663, 6.292], [2.492, 4.444, 11.03], [8.288, 2.269, 6.652], [1.117, 4.478, 11.878], [3.21, 5.938, 11.066], [4.35, 8.376, 15.596], [7.896, 8.12, 10.557], [9.252, 4.658, 5.802], [2.946, 2.609, 7.573], [0.332, 9.541, 6.141], [2.371, 9.946, 16.316], [2.288, 4.052, 7.901], [7.985, 3.82, 6.334], [8.599, 2.178, 9.288], [7.952, 3.064, 10.524], [4.647, 9.438, 7.373], [2.744, 9.962, 9.473], [0.233, 6.815, 6.119], [1.908, 10.267, 8.091], [6.268, 4.406, 8.577], [8.918, 1.454, 7.89], [4.84, 5.424, 5.969], [3.262, 8.686, 16.89], [10.433, 8.205, 8.368], [1.623, 7.691, 12.371], [6.616, 3.877, 10.034], [7.622, 9.087, 7.647], [9.114, 7.08, 10.419], [4.16, 0.255, 6.52], [5.475, 5.844, 8.544], [10.043, 4.26, 12.262], [4.175, 7.852, 7.126], [10.364, 5.351, 6.757], [8.543, 8.26, 6.594], [1.026, 4.237, 6.9], [5.903, 9.007, 15.468], [6.571, 8.522, 14.02], [4.233, 2.712, 5.376], [5.142, 2.165, 13.313], [5.255, 3.833, 5.991], [6.27, 5.926, 18.371], [6.777, 0.619, 23.634], [4.377, 4.438, 18.553], [6.78, 4.118, 23.644], [1.526, 0.617, 23.635], [5.037, 7.977, 20.064], [2.822, 9.359, 23.266], [10.387, 8.254, 14.846], [9.959, 3.787, 17.742], [9.547, 2.366, 21.875], [5.37, 0.547, 20.044], [0.017, 0.523, 20.097], [5.03, 4.76, 13.58], [9.219, 7.618, 23.687], [6.825, 5.865, 21.682], [0.558, 6.822, 13.781], [8.302, 3.503, 19.25], [6.822, 9.368, 21.677], [9.574, 9.282, 19.498], [5.804, 3.995, 20.03], [7.784, 0.613, 18.499], [0.474, 2.114, 17.937], [6.826, 2.375, 21.68], [8.561, 2.929, 16.468], [6.824, 2.122, 19.507], [1.574, 5.863, 21.682], [2.824, 2.362, 23.268], [6.778, 7.62, 23.636], [6.266, 7.908, 18.483], [3.162, 5.676, 19.352], [8.073, 9.365, 23.261], [4.294, 9.361, 21.875], [0.16, 0.616, 22.161], [8.074, 2.364, 23.265], [2.359, 7.563, 17.511], [8.074, 5.865, 23.268], [2.823, 5.86, 23.27], [0.159, 7.615, 22.162], [3.967, 7.612, 23.692], [1.246, 6.016, 19.198], [3.972, 4.111, 23.694], [10.234, 9.204, 17.74], [5.408, 7.613, 22.165], [7.945, 7.884, 19.464], [4.296, 5.863, 21.882], [7.352, 1.252, 16.604], [1.526, 7.612, 23.638], [0.163, 4.116, 22.165], [0.419, 3.517, 15.635], [0.28, 9.79, 15.967], [9.218, 0.613, 23.686], [9.545, 9.367, 21.869], [0.246, 7.695, 20.03], [3.966, 0.607, 23.688], [1.576, 2.372, 21.681], [2.682, 0.25, 19.546], [5.876, 0.104, 15.694], [3.228, 2.878, 18.918], [9.705, 2.136, 14.824], [5.413, 4.115, 22.169], [9.412, 5.663, 18.598], [1.526, 2.032, 19.561], [4.436, 9.238, 17.971], [4.299, 2.365, 21.881], [1.572, 9.364, 21.678], [9.222, 4.114, 23.688], [5.408, 0.613, 22.162], [6.002, 2.439, 17.713], [7.759, 5.432, 19.638], [1.529, 4.115, 23.643], [9.096, 0.41, 15.92], [9.546, 5.866, 21.878], [3.064, 1.113, 14.96], [9.666, 5.574, 13.117], [3.984, 1.261, 17.484], [6.252, 0.064, 12.532], [5.598, 6.073, 12.073], [4.088, 9.745, 19.81], [0.607, 4.066, 19.885], [1.151, 5.012, 17.423], [1.542, 0.537, 12.557], [6.786, 8.319, 16.604], [4.638, 6.159, 15.223], [2.088, 4.436, 15.822], [3.757, 4.54, 16.64], [0.677, 1.94, 10.152], [0.645, 0.739, 14.468]]}, "structure_after_r2SCAN": {"cell_angstrom": [10.5, 10.5, 29.0], "elements": "O O Si O O Si O Si Si O O O Si O O O O O O O O O O Si O O O O O Si Si O Si Si O O O O Si O O O O Si Si O Si Si Si O O Si Si O Si O O O Si O O O Si O Si O O Si O O O Si O O Hf O O O Hf O Hf O O O O O O Hf O O Hf O O O O O Hf O Hf O Hf O Hf O Hf Hf O Hf Hf Hf O Hf O O Hf O O Hf O Hf O Hf O O O O O O O O Hf Hf O Hf O O O O Hf O Hf O O O Ag O Ag O Ag Ti O O Ag O Ag Ti O Ag O", "tags": "101110010000011110111100011001100101111000100010100000101101001000011010121221211211122112111121122211222212222121212122112212211112111222211212111111111111111", "positions_angstrom": [[6.486, 7.765, 11.402], [4.267, 9.809, 8.914], [4.181, 3.245, 13.216], [2.108, 5.429, 14.844], [10.116, 2.566, 12.882], [1.011, 0.326, 6.866], [6.202, 9.382, 6.993], [6.707, 1.373, 12.975], [4.406, 6.244, 7.335], [1.91, 1.123, 5.765], [3.037, 5.492, 7.726], [6.726, 3.792, 5.306], [10.164, 8.204, 6.754], [1.064, 6.477, 10.091], [7.43, 2.006, 11.653], [3.012, 2.801, 14.251], [9.106, 4.031, 11.033], [7.624, 4.59, 7.724], [2.63, 8.427, 10.095], [8.353, 9.13, 11.674], [3.542, 3.31, 11.673], [2.38, 0.504, 10.574], [8.337, 10.475, 7.984], [10.288, 6.881, 9.295], [7.386, 8.302, 9.032], [2.023, 3.878, 9.506], [7.739, 1.419, 14.202], [5.408, 3.419, 7.587], [9.9, 5.67, 8.289], [2.261, 7.135, 10.947], [6.94, 8.942, 12.548], [10.489, 1.35, 7.572], [3.357, 1.663, 6.292], [2.532, 4.351, 10.993], [8.288, 2.269, 6.652], [1.169, 4.45, 11.878], [3.261, 5.83, 10.937], [4.552, 7.88, 15.509], [7.884, 8.027, 10.535], [9.252, 4.658, 5.802], [2.946, 2.609, 7.573], [0.332, 9.541, 6.141], [2.637, 9.382, 16.409], [2.288, 4.052, 7.901], [7.985, 3.82, 6.334], [8.599, 2.178, 9.288], [7.949, 3.011, 10.544], [4.647, 9.438, 7.373], [2.744, 9.924, 9.473], [0.233, 6.815, 6.119], [1.908, 10.267, 8.091], [6.268, 4.406, 8.577], [8.918, 1.454, 7.89], [4.84, 5.424, 5.969], [3.527, 8.069, 16.882], [10.433, 8.205, 8.368], [1.811, 7.464, 12.438], [6.639, 3.853, 10.027], [7.622, 9.087, 7.647], [9.086, 6.986, 10.388], [4.16, 0.255, 6.52], [5.475, 5.844, 8.544], [10.126, 4.069, 12.33], [4.175, 7.852, 7.126], [10.364, 5.351, 6.757], [8.543, 8.26, 6.594], [1.026, 4.237, 6.9], [6.097, 8.502, 15.46], [6.758, 8.228, 13.961], [4.233, 2.712, 5.376], [5.278, 2.046, 13.235], [5.255, 3.833, 5.991], [6.672, 5.143, 18.289], [7.225, -0.213, 23.61], [4.795, 3.574, 18.439], [7.228, 3.287, 23.62], [1.974, -0.215, 23.61], [5.471, 7.178, 20.008], [3.27, 8.528, 23.241], [10.752, 7.915, 14.902], [10.321, 3.057, 17.737], [9.996, 1.535, 21.851], [5.782, -0.253, 20.016], [0.419, -0.3, 20.064], [4.879, 4.626, 13.567], [9.667, 6.787, 23.662], [7.274, 5.034, 21.658], [0.825, 6.456, 13.846], [8.682, 2.724, 19.261], [7.27, 8.537, 21.653], [10.024, 8.402, 19.514], [6.176, 3.241, 20.024], [7.999, 0.053, 18.294], [0.82, 1.313, 17.838], [7.274, 1.544, 21.656], [8.84, 2.428, 16.42], [7.144, 1.406, 19.496], [2.022, 5.031, 21.658], [3.272, 1.531, 23.244], [7.226, 6.788, 23.612], [6.623, 7.121, 18.391], [3.632, 4.877, 19.281], [8.522, 8.534, 23.237], [4.742, 8.53, 21.851], [0.608, -0.215, 22.137], [8.523, 1.533, 23.241], [2.713, 6.87, 17.474], [8.522, 5.034, 23.243], [3.271, 5.029, 23.246], [0.607, 6.784, 22.137], [4.416, 6.781, 23.668], [1.725, 5.163, 19.271], [4.42, 3.28, 23.67], [10.459, 8.602, 17.696], [5.856, 6.782, 22.14], [8.319, 7.152, 19.359], [4.745, 5.032, 21.858], [7.571, 0.8, 16.517], [1.974, 6.781, 23.613], [0.611, 3.284, 22.141], [0.648, 2.999, 15.627], [0.538, 9.452, 16.053], [9.667, -0.218, 23.662], [9.994, 8.535, 21.845], [0.706, 6.87, 19.993], [4.415, -0.224, 23.664], [2.025, 1.541, 21.657], [3.086, -0.54, 19.538], [6.069, -0.406, 15.731], [3.583, 2.081, 18.871], [9.914, 1.713, 14.729], [5.861, 3.284, 22.144], [9.78, 4.886, 18.61], [1.875, 1.213, 19.504], [4.77, 8.492, 17.956], [4.747, 1.534, 21.857], [2.021, 8.532, 21.654], [9.67, 3.282, 23.664], [5.856, -0.218, 22.138], [6.278, 1.962, 17.712], [8.121, 4.647, 19.61], [1.978, 3.284, 23.619], [9.297, -0.038, 15.764], [9.995, 5.034, 21.854], [3.307, 0.68, 14.989], [9.784, 5.282, 13.326], [4.378, 0.473, 17.464], [6.227, -0.141, 12.54], [5.629, 6.005, 12.264], [4.488, 8.944, 19.813], [1.018, 3.22, 19.868], [1.539, 4.255, 17.482], [1.777, 0.28, 12.585], [6.989, 7.672, 16.492], [4.921, 5.608, 15.643], [2.333, 3.903, 15.792], [4.047, 3.785, 16.559], [0.592, 1.832, 10.47], [0.93, 0.378, 14.489]]}, "run_times": ["melt and quench of 2 cells with the learned potential PET-MAD, 64 runs (159 atoms): 2,038 to 5,096 s each on 4 vCPUs (AMD EPYC, Intel Xeon).", "r²SCAN relaxation, 122 runs (159 atoms): 91 to 1,051 s each on 16 vCPUs (AMD EPYC, Intel Xeon).", "HSE06 single point, 4 runs (159 atoms): 439 to 852 s each on 16 vCPUs (AMD EPYC, Intel Xeon)."]}